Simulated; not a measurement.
{"formula": "Eu3Mn2CmO8", "space_group": "Amm2", "property": "Bader charges", "method": {"name": "r²SCAN+U (U = 1.7 eV on Mn), with Bader's analysis of the density", "program": "our DFT code", "known_error": "In our tests on over 100 crystals, our DFT code's and VASP's mean charges of an element differed by 0.01 e in the median, and by about 0.3 e at most, in perchlorates, where our DFT code's match a calculation with all the electrons."}, "notes": ["Sites are numbered by element in the order of the structure's list, and are given only where an element's atoms differ by 0.05 e or more.", "A Bader charge is not an oxidation state: in a salt it's usually smaller, and in an alloy it also counts how the atoms share the space.", "Our own script averages the atoms' charges, and gives any maximum of the density on a bond between two like atoms of a non-metal or metalloid to those atoms.", "Electrons between the atoms, as in an electride, count as an atom's unless the density has a maximum there.", "The values leave out spin–orbit coupling.", "The remaining notes are on the crystal's structure and ground state.", "Nearly all the compounds of Cm from which the hull is built are copies of like elements' compounds, so a missing competing phase is likelier than usual.", "r²SCAN can make the volume of a compound of divalent Eu 5% too small. It also binds trivalent Eu too weakly, by about 0.6 eV for each Eu atom beyond its usual error, in our test against measurement.", "r²SCAN+U can choose the wrong magnetic order, or give one to a crystal that really has none."], "caution": "The crystal's structure or ground state is in some doubt; see the notes after the results.", "values": {"mean_charges_e": {"Eu": 1.8, "Mn": 1.76, "Cm": 2.08, "O": -1.37}, "charges_of_unlike_sites_e": {"O1": -1.43, "O2": -1.42, "O3": -1.42, "O4": -1.42, "O5": -1.33}, "mean_basin_volumes_Å3": {"Eu": 16.3, "Mn": 7.3, "Cm": 17.2, "O": 12.6}}, "structure": {"cell": {"a": 5.347, "b": 5.347, "c": 12.707}, "sites": [["Eu", "2a", 0, 0, 0], ["Eu", "2a", 0, 0, 0.2878], ["Eu", "2b", 0.5, 0, 0.4994], ["Mn", "2a", 0, 0, 0.6424], ["Mn", "2b", 0.5, 0, 0.143], ["Cm", "2b", 0.5, 0, 0.7847], ["O", "2a", 0, 0, 0.4703], ["O", "2a", 0, 0, 0.8177], ["O", "2b", 0.5, 0, 0.3175], ["O", "2b", 0.5, 0, 0.9633], ["O", "8f", 0.2522, 0.2482, 0.6458]], "relaxed_in": "r²SCAN+U (U = 1.7 eV on Mn)", "starting_structure": "a guess, made by putting other elements into another crystal's structure, with its cell estimated from like compounds, by learned potentials and a fit to DFT's volumes"}, "ground_state": {"method": "r²SCAN+U", "program": "our DFT code", "energy_above_hull_meV_per_atom": 17, "magnetic_order": "ferrimagnetic", "kind_of_order_is_decided_in_this_method": false}, "notes_on_the_results": {"notes": ["The remaining notes are on the crystal's structure and ground state.", "Two compounds that might be among its lowest competing phases, EuMn₂CmO₆ (structure by analogy, space group Pmc2_1, with 20 atoms in its primitive cell) and Eu₅Cm₁₁O₂₄ (structure by analogy, space group P1, with 40 atoms in its primitive cell), went uncalculated, so the energy above the hull may be too low.", "Its Eu has a moment of about 6 μB, which marks it as trivalent, or nearly so. The real trivalent ion has no moment in its ground state, since its orbital moment, which is left out here, cancels its spin. r²SCAN+U also puts its one empty majority-spin 4f level at or just above the Fermi level, which closes any real gap or makes it far too narrow.", "The magnetic order is undecided, since the lowest states are too close to rank with confidence.", "The magnetic order is in doubt, since the runs that ranked the orders may have filled the orbitals differently.", "r²SCAN puts europium's filled 4f states too high, which often closes a gap, and then makes its magnetic order unreliable. In that functional the crystal's electrons nearly fill whole bands, so the real one may well be a semiconductor.", "Spin–orbit coupling takes the ground state's density of states at the Fermi level from 0.89 to 1.30 per eV per atom. So large a change may come from a sharp peak, and is then unreliable."]}, "run_times": {"this_property": ["Our DFT code, r²SCAN+U single point with Bader charges (14 atoms, 504 k-points, spin-polarised): 20 min on 32 vCPUs (Intel Xeon)."]}}